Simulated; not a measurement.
{"formula": "RaMnF6", "space_group": "R-3m", "property": "electric field gradients and quadrupole couplings", "method": {"name": "r²SCAN+U (U = 1.7 eV on Mn)", "program": "dft", "known_error": "In our tests on 74 crystals, none a known magnet or with a U, 83 quadrupole couplings lay typically 10% from the measured ones, but small ones can be far off, and in four salts with nearly degenerate d orbitals Fe's Mössbauer splittings were mostly 1.6 to 3 times too large."}, "notes": ["The gradients are for atoms at rest. Vzz is the tensor's principal value of largest size. A coupling is the size of eQVzz/h, for the isotope's tabulated quadrupole moment Q (Stone, IAEA, INDC(NDS)-0833, 2021).", "We haven't compared a gradient at Ra with measurement, so the known error doesn't cover it.", "The gradients are those of the magnetic state, whose order, uneven filling of the orbitals or slight distortion can give a site a gradient or an asymmetry that the structure's symmetry forbids. Where it makes a site's atoms differ, the largest is given. An NQR line leaves out the hyperfine field of that order, which would split it.", "The values leave out spin–orbit coupling.", "The remaining notes are on the crystal's structure and ground state.", "Nearly all the compounds of Ra from which the hull is built are copies of like elements' compounds, so a missing competing phase is likelier than usual.", "In our tests on five chlorides and bromides, the gap in r²SCAN with a U was up to 1.5 eV too narrow. We have tested no fluoride, whose gap may be several eV too narrow.", "r²SCAN+U can choose the wrong magnetic order, or give one to a crystal that really has none."], "caution": "The crystal's structure or ground state is in some doubt; see the notes after the results.", "structure": {"cell": {"a": 7.472, "c": 7.243}, "sites": [["Ra", "3a", 0, 0, 0], ["Mn", "3b", 0, 0, 0.5], ["F", "18h", 0.1125, 0.8875, 0.6491]], "relaxed_in": "r²SCAN+U (U = 1.7 eV on Mn)", "starting_structure": "a guess, made by putting other elements into another crystal's structure, with its cell estimated from like compounds, by learned potentials and a fit to DFT's volumes"}, "values": {"sites": {"Ra": {"Vzz_1e21_V_per_m2": 2.39, "asymmetry": 0.0}, "Mn": {"Vzz_1e21_V_per_m2": -0.35, "asymmetry": 0.0, "Vzz_axis": "along c", "isotope": "55Mn", "quadrupole_coupling_size_MHz": 2.76, "highest_NQR_line_MHz": 0.827}, "F": {"Vzz_1e21_V_per_m2": 13.6, "asymmetry": 0.22}}}, "ground_state": {"method": "r²SCAN+U", "program": "dft", "energy_above_hull_meV_per_atom": 0, "magnetic_order": "ferromagnetic", "kind_of_order_is_decided_in_this_method": false}, "notes_on_the_results": {"notes": ["By Löwdin's projections, Mn's d orbitals hold 4.76 electrons, and dxy + dx²−y² − (dxz + dyz)/2 − dz² is +0.01, with z along the axis of Vzz. These counts move charge from anions to cations, so they compare only between sites with like neighbours, and to about 0.03 electron. A positive imbalance makes Vzz more positive, but uneven p orbitals, which aren't counted, often outweigh it.", "The remaining notes are on the crystal's structure and ground state.", "The magnetic order is undecided, since the lowest states are too close to rank with confidence.", "The gap depends on the order: in r²SCAN+U and on the same k-points, another state, with opposed spins and no net moment, has a gap that is 0.19 eV wider."]}, "run_times": {"this_property": ["r²SCAN+U single point with electric field gradients (8 atoms, 350 k-points, spin-polarised): 53 s on 4 vCPUs (Intel Xeon).", "r²SCAN+U single point (8 atoms, 350 k-points, spin-polarised): 61 s on 4 vCPUs (Intel Xeon).", "Together these used 7.6 vCPU-minutes."]}}